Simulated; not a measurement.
{"formula": "V6O13", "space_group": "Cm", "property": "orbital make-up of the electronic states", "method": {"name": "r²SCAN+U (U = 1 eV on V), with Löwdin's projections of the states", "program": "our DFT code", "known_error": "In our tests on eleven compounds of Cr to Ni, VASP's U, which acts on other orbitals than our DFT code's, gave the d states 1 to 9 points more of the valence edge, in one made the lowest empty state another band's, and moved the d states' centre up by up to 0.4 eV and the anion's p down by up to 0.6 in the five where those were compared, while another choice of orbitals often changes a share by 10 to 60% of itself."}, "notes": ["Our DFT code projects the states on free atoms' orbitals, made orthogonal by Löwdin's method, and our own script averages over energy, so counts and shares are approximate.", "A shell's centre is the mean energy of the middle 80% of its filled states, over all its element's atoms, and its marks are the means around their 10% and 90% points. Its count includes its share of the bonds, so a formally empty shell has one too.", "What a shell has below the lowest energy that is counted, as in the 2s bands of N, O and F, is left out, so its count can be short.", "Energies are from the Fermi level, and states are counted down to −12 eV. A shell may have gaps between its marks, so its centre is a mean and needn't be a level. Weight in a distant band can pull a mark far out, and the centre too.", "The U lowers the filled states of the shell that it acts on and raises the empty ones, so these figures depend on its size.", "Densities of states are of both spins, and are converged to about 5%, except beside narrow peaks and in dips. Those at the Fermi level are averaged over about 0.1 eV, so beside a steep edge they take in its tail.", "The rest of the states lies in shells that aren't named, such as most elements' outer s, or in no orbital, as between the atoms. Most metals' empty p shells aren't projected on, so their neighbours' counts and shares take in part of that weight.", "The remaining notes are on the crystal's structure and ground state.", "r²SCAN+U can choose the wrong magnetic order, or give one to a crystal that really has none.", "A U can give moments to a compound with one d electron that really has none, as it does the metal SrVO₃, and VO₂, whose ions really pair."], "caution": "The crystal's structure or ground state is in some doubt; see the notes after the results.", "structure": {"cell": {"a": 11.941, "b": 3.664, "c": 10.135, "beta": 100.85}, "sites": [["V", "2a", 0, 0, 0], ["V", "2a", 0.0543, 0, 0.3633], ["V", "2a", 0.1259, 0, 0.7256], ["V", "2a", 0.7005, 0, 0.9971], ["V", "2a", 0.7586, 0, 0.3594], ["V", "2a", 0.8266, 0, 0.7231], ["O", "2a", 0.027, 0, 0.1654], ["O", "2a", 0.0899, 0, 0.5598], ["O", "2a", 0.161, 0, 0.9519], ["O", "2a", 0.2323, 0, 0.361], ["O", "2a", 0.2936, 0, 0.7469], ["O", "2a", 0.5325, 0, 0.9764], ["O", "2a", 0.5917, 0, 0.3624], ["O", "2a", 0.6654, 0, 0.7705], ["O", "2a", 0.7346, 0, 0.1625], ["O", "2a", 0.7992, 0, 0.5585], ["O", "2a", 0.853, 0, 0.9552], ["O", "2a", 0.9137, 0, 0.3613], ["O", "2a", 0.9739, 0, 0.7686]], "relaxed_in": "r²SCAN+U (U = 1 eV on V)", "starting_structure": "a measured one from the Crystallography Open Database"}, "values": {"filled_shells": {"V 3d": {"electrons_per_atom": 2.9, "centre_eV": -4.48, "lower_mark_eV": -6.6, "upper_mark_eV": -0.6}, "O 2p": {"electrons_per_atom": 4.8, "centre_eV": -4.4, "lower_mark_eV": -6.5, "upper_mark_eV": -2.4}}, "states_at_the_fermi_level_per_eV_per_atom": 0.062, "mean_states_per_eV_per_atom_in_ranges_from_the_fermi_level": {"−1.5 to 0 eV": 0.14, "−0.3 to 0 eV": 0.19, "0 to 0.3 eV": 0.062, "0 to 1.5 eV": 0.32}, "shares_at_the_fermi_level_percent": {"V 3d": 72, "O 2p": 26, "the rest": 2}, "states_at_the_fermi_level_per_eV_per_atom_of_its_element": {"V 3d": 0.14, "O 2p": 0.024}}, "ground_state": {"method": "r²SCAN+U", "program": "our DFT code", "energy_above_hull_meV_per_atom": 0, "magnetic_order": "ferromagnetic", "kind_of_order_is_decided_in_this_method": false}, "notes_on_the_results": {"notes": ["Within 1.5 eV of the Fermi level the density of states, per eV and atom and averaged over about 0.1 eV, is highest (0.91) at the upper end of that range. Unaveraged, it is under 0.002, as in a gap or a very light band, from about −1.77 to −1.32 eV.", "The remaining notes are on the crystal's structure and ground state.", "The crystal's relaxation began in space group Pc with 38 atoms in the primitive cell, and ended within 0.03 Å of the higher symmetry of space group Cm.", "The magnetic order is undecided, since the lowest states are too close to rank with confidence.", "The electrons with a U may settle in several states, and this is the lowest that a search found in this cell.", "The crystal comes out as a metal with its U, which suits insulators: a U favours moments, and an order of charges or orbitals that would open a gap can be missed."]}, "run_times": {"this_property": ["Our DFT code, r²SCAN+U single point with density of states (38 atoms, 120 k-points, 756-point k-mesh for the density of states, spin-polarised): 8.9 min on 16 vCPUs (AMD EPYC)."]}}